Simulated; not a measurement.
{"formula": "Tl2Sr3Cl8", "space_group": "C2/m", "property": "relaxed structure and formation energy", "method": {"name": "r²SCAN+rVV10", "program": "our DFT code"}, "notes": ["A learned potential took the relaxation's first steps, and DFT finished it. No distortion of lower symmetry was looked for, except any that an order of spins or orbitals brings, so the crystal may be unstable against one.", "The values with spin–orbit coupling rest on a further run, with no atom moved. All the others leave it out. In our tests on six compounds, our DFT code and VASP differed by 0.01 eV per atom on average in the coupling's effect on the formation energy.", "The hull is built from a list of measured and predicted phases of these elements, in the same method. Most of those were relaxed by a learned potential and then loosely by DFT, which in a few left the potential's cell as it was.", "Without spin–orbit coupling, which lowers free atoms of Tl, Pb, Bi and Po, the cohesive energy is too high.", "A label such as Sr1 counts that element's sites, in the structure's order.", "Our list of phases has no other structure of this formula, so none was compared.", "Without spin–orbit coupling, the gap in r²SCAN+rVV10 of a halide of Tl or Pb is typically about 10% too narrow.", "With spin–orbit coupling a gap in r²SCAN+rVV10 is usually too narrow, so it needn't be nearer the real one than the gap without."], "structure": {"cell": {"a": 15.133, "b": 8.696, "c": 7.401, "beta": 110.43}, "sites": [["Tl", "4i", 0.2757, 0, 0.8445], ["Sr", "2a", 0, 0, 0], ["Sr", "4h", 0, 0.2592, 0.5], ["Cl", "4i", 0.1042, 0, 0.413], ["Cl", "4i", 0.3841, 0, 0.5529], ["Cl", "8j", 0.113, 0.2257, 0.9005]], "relaxed_in": "r²SCAN+rVV10", "before_relaxation": {"source": "a calculated one from the Alexandria database", "space_group": "C2/m", "cell": {"a": 15.485, "b": 8.843, "c": 7.521, "beta": 109.47}, "sites": [["Tl", "4i", 0.2785, 0, 0.8512], ["Sr", "2a", 0, 0, 0], ["Sr", "4h", 0, 0.2583, 0.5], ["Cl", "4i", 0.1009, 0, 0.407], ["Cl", "4i", 0.3908, 0, 0.5665], ["Cl", "8j", 0.1117, 0.2235, 0.8946]]}}, "values": {"formation_energy_eV_per_atom": -2.313, "energy_above_hull_meV_per_atom": 99, "cohesive_energy_eV_per_atom": 3.93, "band_gap_eV": 4.77, "gap_is_direct": false, "least_direct_gap_eV": 4.94, "density_g_per_cm3": 3.48, "volume_Å3_per_atom": 35.1, "magnetic_order": "none", "formation_energy_with_spin_orbit_eV_per_atom": -2.284, "band_gap_with_spin_orbit_eV": 4.44, "least_direct_gap_with_spin_orbit_eV": 4.61, "dimensions_of_bonding": 3, "is_polar": false, "nearest_neighbours_Å": {"Sr–Cl": 2.84, "Tl–Cl": 3.13}, "neighbours": {"Tl": "6 Cl at 3.13 to 3.34 Å [TlCl₆ trigonal prism]", "Sr1": "6 Cl (4 at 2.86 and 2 at 2.91 Å) [SrCl₆ octahedron, angles 83 to 97°]", "Sr2": "6 Cl (2 at 2.84, 2 at 2.87 and 2 at 2.95 Å) [SrCl₆ octahedron, angles 80 to 97°]", "Cl1": "3 Sr (1 at 2.91 and 2 at 2.95 Å) and 1 Tl at 3.34 Å", "Cl2": "2 Sr at 2.84 Å (95° apart) and 1 Tl at 3.13 Å", "Cl3": "2 Sr at 2.86 and 2.87 Å and 2 Tl at 3.14 and 3.29 Å"}, "lowest_mixture_of_other_formulas": [{"formula": "TlSr2Cl5", "space_group": "P2_1/c", "share_of_atoms": 0.923, "formation_energy_eV_per_atom": -2.512, "structure_is_from": "the Materials Project"}, {"formula": "TlCl", "space_group": "Pm-3m", "share_of_atoms": 0.077, "formation_energy_eV_per_atom": -1.214, "structure_is_from": "the Materials Project"}], "energy_above_that_mixture_meV_per_atom": 99}, "notes_on_the_results": {"notes": ["Through its 6 Cl, Tl shares edges with 2 Tl and 3 Sr, and corners with 7 Sr. Through its 6 Cl, Sr1 shares edges with 2 Tl and 4 Sr, and corners with 6 Tl. Through its 6 Cl, Sr2 shares edges with 2 Tl and 4 Sr, and corners with 4 Tl.", "The formation energy is relative to hcp Tl, fcc Sr (ferromagnetic in r²SCAN+rVV10, unlike the real metal; the moments lower that metal by about 8 meV per Sr atom) and Cl₂ molecules.", "No moments survive from a start with parallel spins.", "The band gap is indirect, from a point near k = (0.24, 0, 0.28) to the zone-boundary point k = (1, 0, 0). The least direct gap lies at the zone-boundary point k = (1, 0, 0). Here k is in the reciprocal axes of the conventional cell."], "on_the_method": {"known_error": "On compounds with a large volume per atom in our tests, it missed measured formation enthalpies by 0.06 eV per atom and volumes by 1.7% on average. Its competing phases and elements may have used any of our builds. Put on one zero, their energies agreed within 0.13 meV per atom in nine of ten, but about one magnetic run in fifty ended in another state."}}, "run_times": {"relaxation_and_ground_state": ["The learned potential PET-MAD, first guess at the structure, which DFT may not use (13 atoms): 9 s on 4 vCPUs (AMD EPYC).", "Our DFT code, r²SCAN+rVV10 single point, 2 runs (13 atoms): 8 s (16 k-points) and 17 s (24 k-points, spin-polarised) on 4 vCPUs (Intel Xeon).", "Our DFT code, r²SCAN+rVV10 relaxation, 2 runs (13 atoms): 9 s (24 k-points, 6 steps) and 12 s (100 k-points, 2 steps) on 16 vCPUs (Intel Xeon).", "Our DFT code, r²SCAN+rVV10 single point with band energies, 3 runs (13 atoms, 24 k-points): from 9 s (bands at 77 k-points) to 13 s (bands at 44 k-points) on 16 vCPUs, summing to 31 s.", "Our DFT code, r²SCAN+rVV10+SOC single point with band energies, 2 runs (13 atoms, 16 k-points): 12 s (bands at 12 k-points) and 18 s (with a search for the band edges over many further k-points) on 16 vCPUs (Intel Xeon).", "Together these used 24 vCPU-minutes."]}}